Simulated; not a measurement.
{"formula": "Sr2NiO3F", "space_group": "I4mm", "property": "electric field gradients and quadrupole couplings", "method": {"name": "r²SCAN+U (U = 2.4 eV on Ni)", "program": "dft", "known_error": "In our tests on 74 crystals, none a known magnet or with a U, 83 quadrupole couplings lay typically 10% from the measured ones, but small ones can be far off, and in four salts with nearly degenerate d orbitals Fe's Mössbauer splittings were mostly 1.6 to 3 times too large."}, "notes": ["The gradients are for atoms at rest. Vzz is the tensor's principal value of largest size. A coupling is the size of eQVzz/h, for the isotope's tabulated quadrupole moment Q (Stone, IAEA, INDC(NDS)-0833, 2021). A site's number counts its element's sites in the structure's order.", "The gradients are those of the magnetic state, whose order, uneven filling of the orbitals or slight distortion can give a site a gradient or an asymmetry that the structure's symmetry forbids. Where it makes a site's atoms differ, the largest is given. An NQR line leaves out the hyperfine field of that order, which would split it.", "The remaining notes are on the crystal's structure and ground state.", "r²SCAN+U can choose the wrong magnetic order, or give one to a crystal that really has none."], "caution": "Some of these results are doubtful; see the notes after them.", "values": {"sites": {"Sr1": {"Vzz_1e21_V_per_m2": -1.03, "asymmetry": 0.0, "isotope": "87Sr", "quadrupole_coupling_size_MHz": 7.58, "highest_NQR_line_MHz": 1.26}, "Sr2": {"Vzz_1e21_V_per_m2": -8.24, "asymmetry": 0.0, "isotope": "87Sr", "quadrupole_coupling_size_MHz": 60.8, "highest_NQR_line_MHz": 10.1}, "Ni": {"Vzz_1e21_V_per_m2": null}, "O1": {"Vzz_1e21_V_per_m2": 7.4, "asymmetry": 0.0, "Vzz_axis": "along c (towards a neighbouring Ni)", "isotope": "17O", "quadrupole_coupling_size_MHz": 4.58, "highest_NQR_line_MHz": 1.37}, "O2": {"Vzz_1e21_V_per_m2": 14.1, "asymmetry": 0.31, "Vzz_axis": "at right angles to c (towards a neighbouring Ni)", "isotope": "17O", "quadrupole_coupling_size_MHz": 8.74, "highest_NQR_line_MHz": 2.57}, "F": {"Vzz_1e21_V_per_m2": -0.65, "asymmetry": 0.0}}}, "structure": {"cell": {"a": 3.774, "c": 13.013}, "sites": [["Sr", "2a", 0, 0, 0], ["Sr", "2a", 0, 0, 0.2741], ["Ni", "2a", 0, 0, 0.6194], ["O", "2a", 0, 0, 0.4674], ["O", "4b", 0, 0.5, 0.1408], ["F", "2a", 0, 0, 0.8106]], "relaxed_in": "r²SCAN+U (U = 2.4 eV on Ni)", "starting_structure": "a calculated one from the Materials Project"}, "ground_state": {"method": "r²SCAN+U", "program": "dft", "energy_above_hull_meV_per_atom": 36, "magnetic_order": "ferromagnetic", "kind_of_order_is_decided_in_this_method": false}, "notes_on_the_results": {"notes": ["In 10²¹ V/m², Vzz comes out as −0.05 (asymmetry 0.00) at Ni. That isn't given as a value, since it changes much with the k-points.", "By Löwdin's projections, O1's p orbital along the axis of Vzz holds 1.55 electrons, and the two across it 1.73 each on average; O2's p orbital along the axis of Vzz holds 1.47 electrons, and the two across it 1.77 each on average. These counts move charge from anions to cations, so they compare only between sites with like neighbours, and to about 0.03 electron. In our tests such counts followed large changes of a gradient, but not always those of about 10%.", "At Sr1, Sr2 and F, a coarser mesh of k-points may change the gradient by up to a quarter, or by 0.04 × 10²¹ V/m² where it is small.", "The remaining notes are on the crystal's structure and ground state.", "The magnetic order is undecided, since the lowest states are too close to rank with confidence.", "The Ni ions lie on a symmetry axis and, by a rough count from the net moment, may have their d level partly filled. Uniform strains that split it led to no clearly lower state, but no run started from a Jahn–Teller distortion that alternates from ion to ion. So r²SCAN+U could have missed a gap that needs such a distortion, or an order of the orbitals or charges.", "The electrons with a U may settle in several states, and this is the lowest that a search found in this cell.", "The crystal comes out as a metal with its U, which suits insulators: a U favours moments, and an order of charges or orbitals that would open a gap can be missed."]}, "run_times": {"this_property": ["r²SCAN+U single point with electric field gradients, 2 runs (7 atoms, spin-polarised): 39 s (2,304 k-points) and 66 s (4,608 k-points) on 16 vCPUs (AMD EPYC).", "r²SCAN+U single point (7 atoms, 972 k-points, spin-polarised): 65 s on 4 vCPUs (AMD EPYC).", "Together these used 32 vCPU-minutes."]}}